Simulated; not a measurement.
{"formula": "Ti3Cu2Al4", "space_group": "C2/m", "property": "relaxed structure and formation energy", "method": {"name": "r²SCAN", "program": "dft", "known_error": "On alloys and other crystals with few anions or none in our tests, it missed measured formation enthalpies by 0.05 eV per atom and volumes by 1.5% on average. Its competing phases and elements may have used any of our builds. Put on one zero, their energies agreed within 0.13 meV per atom in nine of ten, but about one magnetic run in fifty ended in another state."}, "notes": ["A learned potential took the relaxation's first steps, and DFT finished it. No distortion of lower symmetry was looked for, except any that an order of spins or orbitals brings, so the crystal may be unstable against one.", "The hull is built from a list of measured and predicted phases of these elements, in the same method. Most of those were relaxed by a learned potential and then loosely by DFT, which in a few left the potential's cell as it was.", "In our tests the cohesive energies of 22 transition metals missed by 0.4 eV per atom on average, and a compound carries its elements' errors in proportion.", "The states at the Fermi level are averaged over about 0.1 eV.", "A label such as Ti1 counts that element's sites, in the structure's order.", "The formation energy is relative to ω-Ti (lower in r²SCAN than its usual form), fcc Cu and fcc Al.", "Our list of phases has no other structure of this formula, so none was compared."], "values": {"formation_energy_eV_per_atom": -0.381, "energy_above_hull_meV_per_atom": 48, "cohesive_energy_eV_per_atom": 4.4, "band_gap_eV": 0.0, "states_at_fermi_level_per_eV_per_atom": 0.57, "unenhanced_sommerfeld_coefficient_mJ_per_K2_per_mol_of_atoms": 1.34, "density_g_per_cm3": 4.67, "volume_Å3_per_atom": 14.97, "magnetic_order": "none", "dimensions_of_bonding": 3, "is_polar": false, "nearest_neighbours_Å": {"Cu–Al": 2.39, "Ti–Cu": 2.74, "Ti–Al": 2.78}, "neighbours": {"Ti1": "8 Al (4 at 2.78, 2 at 2.87 and 2 at 2.94 Å), 4 Cu at 2.85 Å and 2 Ti at 2.90 Å", "Ti2": "4 Cu (1 at 2.74 and 3 at 2.90 Å), 8 Al at 2.81 to 2.89 Å and 2 Ti at 2.84 and 2.90 Å", "Cu": "5 Al (3 at 2.39 to 2.42 and 2 at 2.74 to 2.82 Å) and 6 Ti (1 at 2.74, 2 at 2.85 and 3 at 2.90 Å)", "Al1": "3 Cu (2 at 2.42 and 1 at 2.74 Å), 2 Al at 2.58 and 3.08 Å and 6 Ti at 2.81 to 2.89 Å", "Al2": "2 Cu at 2.39 and 2.82 Å, 3 Al (2 at 2.54 and 1 at 3.08 Å) and 6 Ti at 2.78 to 2.94 Å"}, "shortest_distances_of_other_pairs_Å": {"Cu–Cu": 3.77}, "lowest_mixture_of_other_formulas": [{"formula": "Ti2CuAl3", "space_group": "R-3m", "share_of_atoms": 0.667, "formation_energy_eV_per_atom": -0.442, "structure_is_by_analogy": true}, {"formula": "TiCuAl", "space_group": "Cmcm", "share_of_atoms": 0.333, "formation_energy_eV_per_atom": -0.401, "structure_is_from": "our own calculations"}], "energy_above_that_mixture_meV_per_atom": 48}, "structure": {"cell": {"a": 9.325, "b": 4.248, "c": 7.901, "beta": 120.54}, "sites": [["Ti", "2a", 0, 0, 0], ["Ti", "4i", 0.3398, 0, 0.3272], ["Cu", "4i", 0.3897, 0, 0.7207], ["Al", "4i", 0.0739, 0, 0.3993], ["Al", "4i", 0.2883, 0, 0.9441]], "relaxed_in": "r²SCAN", "before_relaxation": {"source": "a calculated one from the Alexandria database", "space_group": "C2/m", "cell": {"a": 9.384, "b": 4.28, "c": 7.956, "beta": 120.73}, "sites": [["Ti", "2a", 0, 0, 0], ["Ti", "4i", 0.3396, 0, 0.3273], ["Cu", "4i", 0.3901, 0, 0.721], ["Al", "4i", 0.0733, 0, 0.399], ["Al", "4i", 0.2883, 0, 0.9445]]}}, "notes_on_the_results": {"notes": ["The relaxed crystal is itself among the listed phases, one from Alexandria.", "No lower state came from starting with parallel or opposed spins."]}, "run_times": {"relaxation_and_ground_state": ["The learned potential PET-MAD, first guess at the structure, which DFT may not use (9 atoms): 11 s on 4 vCPUs (AMD EPYC).", "r²SCAN single point, 7 runs (9 atoms): from 7 s (240 k-points, light settings) to 23 s (240 k-points, spin-polarised, light settings) on 4 vCPUs (AMD EPYC), summing to 1.7 min.", "r²SCAN single point, 5 runs: from 11 s (9 atoms, 720 k-points) to 22 s (18 atoms, 120 k-points, spin-polarised, light settings) on 16 vCPUs (AMD EPYC), summing to 83 s.", "r²SCAN relaxation (9 atoms, 288 k-points, 6 steps): 12 s on 16 vCPUs (AMD EPYC).", "r²SCAN single point with band energies (9 atoms, 324 k-points, bands at 477 k-points): 11 s on 16 vCPUs (Intel Xeon).", "Together these used 36 vCPU-minutes."]}}